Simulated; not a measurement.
{"formula": "AuSc3N2", "space_group": "P6_3/mmc", "property": "optical response and colour of a metal", "method": {"name": "r²SCAN", "program": "dft", "known_error": "In our tests on 21 metals, its reflectance near 633 nm missed the measured one by 4 percentage points in the median, but by 19 to 28 in copper, TiN and AuAl₂, and in an earlier test by 38 in VN."}, "notes": ["The spectrum is that of independent particles, without local fields or spin–orbit coupling. The free electrons' damping isn't calculated, but taken as 0.1 eV. The transitions between bands are smeared by 0.1 eV, and their lifetimes, which would smooth peaks and dips, are left out.", "A reflectance is a flat surface's at normal incidence, and the colour is that of its mirror reflection in daylight. They and ε are means over polarisations. The film is free-standing and has that mean ε, and the sunlight is AM1.5G. The sphere is far smaller than the wavelength, and a value for a range is a mean over photon energy. The dip is the lowest clear local minimum from 390 to 750 nm, and its place is only rough.", "These are the figures of the magnetic order that is given, and can change much with that order. The plasma energy and colour can be far off if the moments are false.", "The lowest plasmon is taken as the first energy at which ε₁ rises through zero with an ε₂ under 2, or under 5 if that zero is sharp. The strongest peak of energy loss can lie far higher. Over 8 eV ε₁ often grazes zero, so the plasmon can be many eV wide, and another zero could have counted. Its energy hasn't been tested against measurement."], "caution": "The crystal's structure or ground state is in some doubt; see the notes after the results.", "structure": {"cell": {"a": 3.212, "c": 19.154}, "sites": [["Au", "2b", 0, 0, 0.25], ["Sc", "2a", 0, 0, 0], ["Sc", "4f", "1/3", "2/3", 0.1316], ["N", "4f", "1/3", "2/3", 0.5694]], "relaxed_in": "r²SCAN", "starting_structure": "a calculated one from the Open Quantum Materials Database"}, "values": {"unscreened_plasma_energy_of_free_electrons_eV": 3.23, "least_unscreened_plasma_energy_over_polarisations_eV": 2.25, "polarisation_of_plasmon_and_onset": "across c", "lowest_plasmon_eV": 12.5, "interband_onset_eV": null, "reflectance_percent": {"450 nm": 19, "550 nm": 41, "633 nm": 50, "650 nm": 51}, "permittivity_at_633_nm": {"ε1": -2.4, "ε2": 10}, "dip_in_reflectance": {"wavelength_nm": 440, "reflectance_percent": 19}, "interband_ε2": {"0.5 eV": 36, "0.75 eV": 28, "1 eV": 25, "1.25 eV": 20, "1.5 eV": 16, "2 eV": 9.5, "3 eV": 4.0, "5 eV": 6.7}, "plasmonic_quality_−ε1/ε2_at_633_nm": 0.24, "colour_CIELAB": {"L*": 69, "a*": 5, "b*": 28, "C*": 28}, "sunlight_absorbed_by_an_opaque_piece_percent": 52, "daylight_through_a_10_nm_film_percent": 54, "width_of_hyperbolic_range_eV": 0.0, "absorption_of_a_small_sphere_in_water_um2_per_um3": {"400 to 700 nm": 24, "700 to 1350 nm": 7.5}, "mean_interband_ε2_from_800_to_2500_nm": 24}, "ground_state": {"method": "r²SCAN", "program": "dft", "energy_above_hull_meV_per_atom": 116, "magnetic_order": "ferromagnetic", "kind_of_order_is_decided_in_this_method": false}, "notes_on_the_results": {"notes": ["The free electrons' plasma energy is 3.23 eV (3.6 across c and 2.3 along c). The plasmon is given for light polarised across c, where the crystal conducts best. That polarisation's ε₁ first rises through zero at 2.31 eV, but with an ε₂ of 4.1 that is too damped to count as a plasmon. With such a loss a zero counts only if its width is under a fifth of its energy, and this one's width is 0.59 eV. The lowest zero that is sharp, or has little loss, is the plasmon at 12.50 eV.", "Up to 8 eV, the mean ε₂ of the transitions between bands has local peaks of 8.2 at 3.8 eV and 8.2 at 5.3 eV. For light polarised across c, the ε₂ of the transitions between bands is already over 1 at 0.3 eV, the lowest energy that is looked at, so no onset is given. A clear window, in which it stays under 1 just above the plasmon, is looked for only where the plasmon lies under 5 eV.", "Between 0.5 and 5 eV, a small sphere of it in water absorbs with its most prominent peak at 2.28 eV, where its cross-section for each volume is 35 μm² per μm³ and ε is −0.39 + 4.3i for the polarisation that absorbs most. The sphere's plasmon needs ε₁ near −3.5 and a small ε₂.", "From 0.35 eV to 1.94 eV, ε₁ is negative for one polarisation and positive for another, and that is the widest of several such stretches. But to count as hyperbolic it has to be larger in size than ε₂ in both, and no such range is 0.05 eV wide. Within that stretch it comes nearest at 1.47 eV, where ε is −10 + 17i across c and 8.6 + 15i along c.", "The remaining notes are on the crystal's structure and ground state.", "The magnetic order is undecided, since a rougher run with opposed spins, which are slight within the atomic spheres, ended near or below parallel spins and wasn't followed up. DFT often gives a metal weak moments that the real one lacks, so this one's may not be real."]}, "run_times": {"this_property": ["r²SCAN single point with independent-particle optics (12 atoms, 675 k-points, 149 bands, k·p interpolation between the k-points, spin-polarised): 1.7 min on 16 vCPUs (Intel Xeon)."]}}